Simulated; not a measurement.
{"formula": "KCa2Fe4As4F2", "space_group": "I4/mmm", "property": "magnetic ground state among collinear orders", "method": {"name": "r²SCAN", "program": "dft", "known_error": "On metals of V to Ni other than oxides and halides in our tests, it told rightly whether a magnet has a net moment or is an antiferromagnet in 82 of 96, made strong magnets' net moments 14% too large on average, and gave moments to 13 of 22 that have no magnetic order. Its competing phases and elements may have used one too. Put on one zero, their energies agreed within 0.13 meV per atom in nine of ten, but about one magnetic run in fifty ended in another state."}, "notes": ["The moments are spins alone, and a site's is that within a sphere whose radius is about 0.4 of its atom's shortest bond.", "In square sheets of Fe in tetrahedra, r²SCAN gives moments that are too large, and often a gap. Real crystals with such sheets are mostly metals, with smaller moments or, as in FeSe and LiFeAs, no magnetic order.", "r²SCAN can give a metal moments that are too large, or that the real one lacks, and can choose the wrong order."], "caution": "Some of these results are doubtful; see the notes after them.", "structure": {"cell": {"a": 3.905, "c": 31.34}, "sites": [["K", "2a", 0, 0, 0], ["Ca", "4e", 0, 0, 0.2912], ["Fe", "8g", 0, 0.5, 0.1119], ["As", "4e", 0, 0, 0.1591], ["As", "4e", 0, 0, 0.4336], ["F", "4d", 0, 0.5, 0.25]], "relaxed_in": "r²SCAN", "starting_structure": "a calculated one from the Open Quantum Materials Database"}, "values": {"magnetic_order": "antiferromagnetic", "kind_of_order_is_decided_in_this_method": true, "net_moment_μB_per_formula_unit": 0.0, "site_moments_μB": {"Fe": [2.88, -2.88]}, "list_of_orders": [{"order": "the ground state's order (spins opposed in half of the Fe–Fe pairs at 2.76 Å, all at 3.90 Å, all at 7.01 Å and all at 8.66 Å)", "energy_meV_per_magnetic_atom": -301}, {"order": "spins opposed in half of the Fe–Fe pairs at 2.76 Å, all at 3.90 Å, all at 7.01 Å and none at 8.66 Å", "energy_meV_per_magnetic_atom": -301}, {"order": "spins opposed in half of the Fe–Fe pairs at 2.76 Å, all at 3.90 Å, none at 7.01 Å and none at 8.66 Å", "energy_meV_per_magnetic_atom": -300}, {"order": "spins opposed in half of the Fe–Fe pairs at 2.76 Å, half at 3.90 Å, half at 7.01 Å and all at 8.66 Å", "energy_meV_per_magnetic_atom": -239}, {"order": "spins opposed in all of the Fe–Fe pairs at 2.76 Å, none at 3.90 Å, all at 7.01 Å and none at 8.66 Å", "energy_meV_per_magnetic_atom": -204}, {"order": "parallel spins", "energy_meV_per_magnetic_atom": 0}]}, "ground_state": {"method": "r²SCAN", "program": "dft", "energy_above_hull_meV_per_atom": 18}, "notes_on_the_results": {"notes": ["By their coarse meshes of k-points, the list's energies can be several meV off.", "Spins are opposed in half of the Fe–Fe pairs at 2.76 Å and in all at 3.90 Å.", "This is the lowest state found from 28 collinear starts. The list's distances and energies, per Fe, are from rougher runs with fewer k-points, on one structure close to the final one. With the two compared states relaxed and with the full k-points, this state lies 290 meV per Fe below parallel spins. The list leaves out further states, from −202 up.", "In its magnetic order, a distortion strains the crystal by up to 1.5%, which is averaged out in the structure that is given."]}}